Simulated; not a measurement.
{"formula": "Pm(CN2)Cl", "space_group": "P2_1/m", "property": "effective masses", "method": {"name": "r²SCAN without spin–orbit coupling or phonons, as the bare bands' conductivity masses, averaged over each edge's carriers at 300 K", "program": "Our DFT code and BoltzTraP2 26.3.1"}, "notes": ["A carrier's mass is the harmonic mean over directions.", "The distance to the next band is the least at one k-point, among the states within 0.1 eV of the edge.", "Real 4f levels, which are left out, can lie within the gap, and then take the place of a band edge.", "Coordinates of k are in the reciprocal axes of the conventional cell.", "The remaining notes are on the crystal's structure and ground state.", "Pm is calculated as trivalent, with its 4f electrons held in the core, so their moment and levels are left out. Its PAW file is pslibrary's, regenerated with an added f projector that was set by agreement with VASP.", "The gap in r²SCAN is usually too narrow, but the 4f levels that are left out, above all Pr's and Tb's, can really lie inside a wide gap, and make the real one narrower still."], "caution": "Some of these results are doubtful; see the notes after them.", "values": {"electron_mass_mₑ": 1.4, "electron_masses_by_direction_mₑ": {"at 10° from a": 0.78, "at 10° from the normal to the ab plane": 2.2, "along b": 2.9}, "electron_density_of_states_mass_mₑ": 1.7, "effective_density_of_conduction_states_at_300_K_per_cm3": 5.3e+19, "conduction_bottom_at": "Γ", "distance_to_the_next_conduction_band_eV": 0.68, "hole_mass_mₑ": 3.2, "hole_masses_by_direction_mₑ": {"at 11° from a": 1.5, "along b": 5.6, "at 11° from the normal to the ab plane": 11}, "hole_density_of_states_mass_mₑ": 6.8, "effective_density_of_valence_states_at_300_K_per_cm3": 4.5e+20, "valence_top_at": "near k = (0.5, 0.15, 0)", "distance_to_the_next_valence_band_eV": 0.0}, "structure": {"cell": {"a": 5.318, "b": 3.858, "c": 7.457, "beta": 99.54}, "sites": [["Pm", "2e", 0.1692, 0.25, 0.2357], ["C", "2e", 0.3491, 0.25, 0.8586], ["N", "2e", 0.1241, 0.25, 0.8829], ["N", "2e", 0.57, 0.25, 0.8385], ["Cl", "2e", 0.7482, 0.25, 0.4617]], "relaxed_in": "r²SCAN", "starting_structure": "a calculated one from the Alexandria database"}, "ground_state": {"method": "r²SCAN", "program": "our DFT code", "energy_above_hull_meV_per_atom": 0, "magnetic_order_without_4f_moments": "none"}, "notes_on_the_results": {"on_the_method": {"known_error": "We have no test on bands as narrow as its holes', whose masses depend strongly on the functional, and whose real carriers often hop as small polarons."}}, "run_times": {"this_property": ["Our DFT code, r²SCAN single point with band energies, 2 runs (10 atoms, 60 k-points): 10 s (bands at 1 k-point) and 14 s (bands at 102 k-points) on 4 vCPUs (Intel Xeon).", "Our DFT code, r²SCAN single point with band energies, 4 runs (10 atoms, 60 k-points): from 4 s (bands at 260 k-points) to 11 s (bands at 320 k-points) on 16 vCPUs, summing to 29 s.", "BoltzTraP2, band interpolation and Boltzmann transport (10 atoms, 3 bands, 623 irreducible k-points): 9 s on 4 vCPUs (AMD EPYC).", "Together these used 9.9 vCPU-minutes."]}}